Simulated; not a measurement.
{"material": "amorphous Zr₆₄Al₁₇Hf₁₄La₅ oxynitride with 38% N", "nominal_atomic_percent": {"Al": 6.57, "Hf": 5.41, "La": 1.93, "N": 23.32, "O": 38.05, "Zr": 24.73}, "how_its_cells_were_made": "The learned potential PET-MAD-S 1.6 cooled 6 melts of about 100 atoms (starting temperature 3700 to 4500 K) at 81 to 280 K/ps, with its pressure corrected to DFT's, to 45% of their starting temperature, and then to 300 K in a few ps. VASP, in r²SCAN+rVV10 without spin, then relaxed each glass's atoms and volume at 0 K. Springs kept the hot anions from pairing. So fast a quench leaves more disorder than a real glass has, and the composition may really crystallise or unmix.", "cell": "Number 1 of 6. One cell's values scatter about the glass's.", "atoms_in_the_cell": {"Al": 7, "Hf": 5, "La": 2, "N": 23, "O": 37, "Zr": 24}, "structure": {"method": "A learned potential's quench, last relaxed in r²SCAN+rVV10 by our DFT code.", "cubic_cell_side_angstrom": 10.92, "positions_angstrom": {"Al": [[10.38, 3.15, 9.27], [10.48, 7.09, 3.54], [3.89, 7.15, 4.77], [10.52, 9.99, 4.53], [2.06, 9.02, 3.5], [7.47, 0.33, 7.78], [1.62, 5.12, 3.89]], "Hf": [[3.12, 8.28, 9.89], [5.11, 8.96, 1.44], [10.18, 5.09, 0.9], [4.3, 1.18, 6.74], [5.35, 5.56, 0.37]], "La": [[4.68, 4.23, 4.41], [8.16, 1.76, 5.16]], "N": [[3.26, 6.02, 3.45], [1.2, 10.63, 3.58], [1.01, 5.04, 2.05], [9.62, 8.34, 4.59], [4.33, 1.32, 4.63], [9.18, 6.37, 2.32], [4.21, 10.08, 6.46], [8.83, 0.96, 1.01], [2.13, 1.38, 6.75], [4.28, 7.34, 0.55], [3.41, 2.57, 2.48], [6.98, 8.39, 2.46], [2.22, 3.71, 4.94], [3.95, 10.08, 0.01], [3.87, 7.74, 8.12], [2.52, 2.38, 10.27], [5.45, 4.67, 9.48], [10.58, 2.64, 6.2], [5.8, 1.99, 0.09], [5.4, 8.18, 5.04], [1.6, 7.09, 10.49], [9.4, 0.25, 3.62], [0.33, 9.93, 6.24]], "O": [[6.93, 5.89, 4.33], [9.52, 9.28, 8.89], [5.87, 4.48, 1.97], [0.17, 5.8, 4.69], [6.71, 2.74, 3.5], [8.66, 3.59, 9.46], [7.85, 0.8, 9.47], [8.63, 3.85, 1.29], [2.04, 9.83, 8.87], [10.59, 1.38, 9.09], [6.36, 6.6, 7.87], [8.93, 0.19, 6.85], [6.42, 1.41, 6.88], [9.78, 6.11, 10.14], [0.82, 2.31, 2.59], [4.3, 5.85, 5.94], [6.36, 10.0, 8.34], [0.09, 4.28, 8.06], [1.05, 7.8, 2.7], [2.37, 5.21, 8.2], [3.41, 4.76, 0.58], [8.98, 3.91, 4.38], [9.34, 9.35, 1.05], [0.83, 7.72, 7.52], [7.18, 6.36, 10.74], [9.51, 6.43, 7.52], [5.75, 0.04, 2.24], [3.74, 9.23, 2.94], [7.01, 10.38, 4.41], [0.63, 0.02, 0.3], [8.04, 4.36, 7.0], [6.73, 9.44, 0.16], [4.32, 0.94, 8.89], [4.02, 3.31, 7.45], [7.71, 8.44, 6.51], [0.16, 3.56, 10.82], [2.49, 8.24, 5.06]], "Zr": [[10.81, 0.67, 2.16], [7.87, 10.43, 2.41], [2.24, 9.23, 6.87], [4.34, 2.92, 9.57], [5.02, 10.21, 4.41], [9.74, 8.53, 6.97], [0.63, 6.28, 8.84], [7.84, 2.43, 10.91], [8.21, 7.68, 0.96], [2.29, 1.73, 4.12], [1.87, 3.44, 6.92], [2.4, 6.5, 1.49], [7.89, 5.54, 8.63], [9.79, 4.6, 6.11], [5.67, 8.49, 7.13], [2.01, 3.36, 1.11], [5.29, 2.03, 2.2], [5.76, 10.91, 10.1], [4.37, 5.67, 7.92], [9.64, 10.65, 10.3], [0.03, 0.9, 7.11], [2.41, 0.37, 10.17], [7.77, 4.64, 3.01], [7.43, 7.84, 4.5]]}}, "density": {"method": "The volume that VASP's r²SCAN+rVV10 gave after the learned potential's quench.", "known_error": "It was 4% from the measured density (root mean square) in 45 oxide glasses and dense films.", "g_per_cm3": 5.69}, "thermal_conductivity": {"method": "Calculated by the harmonic theory of Allen and Feldman, in r²SCAN+rVV10 without spin, by our plane-wave PAW DFT code. That relaxed the cell's atoms again at its volume, to 0.003 eV/Å, and found its force constants by perturbation theory, at 500 eV and Γ. They were interpolated to 4×4×4 wavevectors, with the long-ranged forces of the Born charges. A mode's diffusivity sums its couplings to the others by the heat flux, and we gave that sum's delta function a Gaussian's standard deviation of 1.2 meV, which is four spacings of the lower half of the modes. The modes have Bose–Einstein statistics, and the structure is frozen at every temperature. Anharmonicity, the long free paths of sound waves, any electrons' heat and a film's interfaces are left out.", "known_error": "It usually reads low, and it failed its check on films. For about 55 bulk oxide glasses at room temperature, it gave a median 0.8 of the measured value, and 0.65 to 1.1 for eight in ten. About a quarter of those were measured as diffusivities, which we multiplied by our own heat capacities. For 19 oxide and nitride films the median was 0.8 too, but that range was 0.5 to 1.6, and it predicted the changes between one laboratory's films no better than assuming none. In–Zn and In–Ga–Zn oxides read 0.45 to 0.75, and no oxide of Hf or Zr could be checked. Other temperatures are nearly unchecked, and the cold values can be much lower still, as Si₃N₄'s was at 100 K.", "at_300_k_w_per_m_k": 0.877, "along_x_y_and_z_at_300_k_w_per_m_k": [0.897, 0.876, 0.858], "by_temperature_w_per_m_k": {"100 K": 0.425, "150 K": 0.594, "200 K": 0.719, "250 K": 0.81, "300 K": 0.877, "400 K": 0.961, "500 K": 1.01, "600 K": 1.04}}, "dielectric_response": {"method": "Perturbation theory in r²SCAN+rVV10 by our DFT code, on a shifted 2×2×2 mesh, with the ions' part from the harmonic modes at Γ. One soft mode can dominate that part in a cell.", "known_error": "These weren't themselves checked against measurements. In 356 oxide cells both constants were a median 2% above those of a method in VASP, whose static constant erred by about 25% against measured oxides. That one was 1.6 to 1.8 times too high for five of nine films with much La or Zr, and only 0.4 to 0.6 of the four highest measured constants, those of Nb₂O₅, SrTa₂O₆, LaLuO₃ and a bismuth borate.", "electronic_dielectric_constant": 5.39, "static_dielectric_constant": 22.3, "mean_born_charges_e": {"Al": 2.89, "Hf": 4.62, "La": 4.13, "N": -3.2, "O": -2.62, "Zr": 4.96}}, "notes_on_the_results": {"remarks": ["1 of the 6 melts showed Bragg peaks at first, and ended amorphous only when cooled again, faster."]}, "run_times": ["r²SCAN+rVV10 relaxation, perturbation theory with a field and Allen–Feldman sums in our DFT code (98 atoms): 584 s on 16 vCPUs (AMD EPYC)."]}